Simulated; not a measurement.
{"formula": "La2RuC", "space_group": "Immm", "property": "orbital make-up of the electronic states", "method": {"name": "r²SCAN+rVV10, with Löwdin's projections of the states", "program": "our DFT code", "known_error": "In our tests on 61 crystals, our DFT code and VASP agreed within 0.05 eV on a centre and 1 point on a share nine times in ten, but another choice of orbitals often changes a share by 10 to 60% of itself, and typically moves a centre by 0.1 eV, or by 0.3 for an early metal's d and 0.7 for a metal's p."}, "notes": ["Our DFT code projects the states on free atoms' orbitals, made orthogonal by Löwdin's method, and our own script averages over energy, so counts and shares are approximate.", "A shell's centre is the mean energy of the middle 80% of its filled states, over all its element's atoms, and its marks are the means around their 10% and 90% points. Its count includes its share of the bonds, so a formally empty shell has one too.", "Energies are from the Fermi level, and states are counted down to −12 eV, or −17 for La 5d and C 2p. A shell may have gaps between its marks, so its centre is a mean and needn't be a level. Weight in a distant band can pull a mark far out, and the centre too.", "Densities of states are of both spins, and are converged to about 5%, except beside narrow peaks and in dips. Those at the Fermi level are averaged over about 0.1 eV, so beside a steep edge they take in its tail.", "The rest of the states lies in shells that aren't named, such as most elements' outer s, or in no orbital, as between the atoms. Most metals' empty p shells aren't projected on, so their neighbours' counts and shares take in part of that weight.", "The d shell of La is wide enough to take in part of the neighbours' states, so its weight in the filled states and at the Fermi level can be too high.", "The f shell of La is empty in the free atom, so its count is mixed in from other states, and its weight in the filled states and at the Fermi level depends much on the projection.", "The remaining notes are on the crystal's structure and ground state.", "r²SCAN+rVV10 can give a metal moments that are too large, or that the real one lacks, and can choose the wrong order."], "values": {"filled_shells": {"La 5d": {"electrons_per_atom": 2.0, "centre_eV": -1.83, "lower_mark_eV": -6.0, "upper_mark_eV": -0.3}, "La 4f": {"electrons_per_atom": 0.2, "centre_eV": -1.78, "lower_mark_eV": -5.4, "upper_mark_eV": -0.3}, "Ru 4d": {"electrons_per_atom": 7.1, "centre_eV": -2.3, "lower_mark_eV": -5.0, "upper_mark_eV": -0.9}, "C 2p": {"electrons_per_atom": 3.1, "centre_eV": -3.3, "lower_mark_eV": -5.3, "upper_mark_eV": -1.1}}, "states_at_the_fermi_level_per_eV_per_atom": 0.72, "mean_states_per_eV_per_atom_in_ranges_from_the_fermi_level": {"−1.5 to 0 eV": 0.79, "−0.3 to 0 eV": 0.71, "0 to 0.3 eV": 0.61, "0 to 1.5 eV": 0.92}, "shares_at_the_fermi_level_percent": {"La 5d": 46, "Ru 4d": 24, "C 2p": 9, "La 4f": 5, "the rest": 17}, "states_at_the_fermi_level_per_eV_per_atom_of_its_element": {"La 5d": 0.66, "La 4f": 0.073, "Ru 4d": 0.69, "C 2p": 0.25}}, "structure": {"cell": {"a": 3.746, "b": 3.9, "c": 14.362}, "sites": [["La", "4i", 0, 0, 0.3764], ["Ru", "2a", 0, 0, 0], ["C", "2d", 0.5, 0, 0.5]], "relaxed_in": "r²SCAN+rVV10", "starting_structure": "a calculated one from the Alexandria database"}, "ground_state": {"method": "r²SCAN+rVV10", "program": "our DFT code", "energy_above_hull_meV_per_atom": 122, "magnetic_order": "antiferromagnetic"}, "notes_on_the_results": {"notes": ["Within 1.5 eV of the Fermi level the density of states, per eV and atom and averaged over about 0.1 eV, is highest (1.31) at the lower end of that range. Within 1.5 eV of the Fermi level it is lowest (0.57) at +0.25 eV."]}, "run_times": {"this_property": ["Our DFT code, r²SCAN+rVV10 single point with density of states (8 atoms, 462 k-points, 1,530-point k-mesh for the density of states, spin-polarised): 2.3 min on 16 vCPUs (Intel Xeon)."]}}